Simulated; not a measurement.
{"formula": "Pb5(PO4)3I", "space_group": "P6_3/m", "property": "large polarons", "method": {"name": "r²SCAN, by Fröhlich's model and Feynman's solution of it, from the band masses, the Born charges and the vibrations at Γ", "program": "dft", "known_error": "In our tests on six simple semiconductors and halides, the electrons' coupling lay within 20% of the value that follows from measurements in five (listed by Devreese, arXiv:cond-mat/0004497) and was half of it in CuCl (whose measured phonon we took from memory), and holes, edges of d or f bands and compounds of Pb, Bi or Po weren't tested."}, "notes": ["The values leave out spin–orbit coupling.", "The remaining notes are on the crystal's structure and ground state.", "The gap in r²SCAN is typically 20 to 30% too narrow, by our tests.", "With spin–orbit coupling a gap in r²SCAN is usually too narrow, so it needn't be nearer the real one than the gap without."], "caution": "Some of these results are doubtful; see the notes after them.", "structure": {"cell": {"a": 10.301, "c": 7.357}, "sites": [["Pb", "4f", "1/3", "2/3", 0.0069], ["Pb", "6h", 0.2766, 0.0157, 0.25], ["P", "6h", 0.4186, 0.3746, 0.25], ["O", "6h", 0.1236, 0.6345, 0.25], ["O", "6h", 0.5411, 0.1367, 0.25], ["O", "12i", 0.0967, 0.3692, 0.5801], ["I", "2b", 0, 0, 0]], "relaxed_in": "r²SCAN", "starting_structure": "a calculated one from the Materials Project"}, "values": {"electron_frohlich_coupling": null, "electron_polaron_binding_meV": null, "electron_polaron_mass_m_e": null, "hole_frohlich_coupling": null, "hole_polaron_binding_meV": null, "hole_polaron_mass_m_e": null, "mean_longitudinal_polar_phonon_meV": null}, "ground_state": {"method": "r²SCAN", "program": "dft", "energy_above_hull_meV_per_atom": 19, "magnetic_order": "none"}, "notes_on_the_results": {"notes": ["A vibration at Γ is imaginary, at 62i cm⁻¹, so the crystal would distort. That vibration's kinetic energy is 52% O, 36% Pb and 12% P. The model can't be solved with that vibration. ε∞, which doesn't depend on the vibrations, is 4.40.", "The remaining notes are on the crystal's structure and ground state.", "The ground state's band edges weren't searched for again with spin–orbit coupling, so its gap with that may be too wide."]}, "run_times": {"this_property": ["r²SCAN DFPT Γ-point phonons, permittivity and Born charges with their ground state (42 atoms, 36 k-points, further k-points of its own for the field's response): 13 s on one H100 GPU.", "r²SCAN single point with band energies (42 atoms, 3×3×3 k-mesh, bands at 49 k-points): 23 s on 16 vCPUs (Intel Xeon).", "Together these used 6.1 vCPU-minutes and 13 s of an H100."]}}